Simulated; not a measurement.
{"material": "amorphous SiO₂/largely crystalline HfO₂ with an oxide layer of 50% Ce and 50% Zr", "family": "dipole layers between amorphous silica and largely crystalline hafnia", "design": {"dopant": "Ce", "codopant": "Zr", "share": 50}, "added_cations_1e14_per_cm2": {"Ce": 3.63, "Zr": 3.63}, "method": "Learned potentials made this structure. NEP89 quenched the two films, and PET-MAD relaxed them, and then, with every mass set to 25 u, melted the middle of the stack at 5000 K, held it at 3200 K for 4.5 ps, cooled it to 1400 K in 9 ps and then to 100 K, and relaxed it. r²SCAN at 500 eV (PAW, Γ point, dipole correction) then relaxed it for up to 12 steps, towards 0.12 eV/Å. Atoms tagged 0 stayed where the potentials put them, and those tagged 2 moved as one body. The undoped stacks' and crystalline oxides' values were calculated beforehand in the DFT code, with the same PAW files. A threshold shift is the vacuum step of a blank, which is the same stack with a layer of HfO₂, less this stack's.", "check_against_measurements": "This method missed its check: for six elements, differences between mean shifts were 0.32 V off, where 0.25 was allowed and predicting no change gives 0.44. That supports a large change's direction, and not its size. The other quantities are unchecked. No measured shift was compared for Ce. No measured shift was compared for Zr.", "limits": "There is no silicon channel, gate metal or fixed charge, and the layer was put at the interface by hand. The potentials have no explicit long-range electrostatics. PET-MAD's energies favour large dipoles more than r²SCAN's do, so it probably exaggerates differences between layers. The slab's free faces can set its gap. The melt's height is fixed by an assumed volume for each oxide, which the added thickness mostly repeats.", "note": "This is one small glass. Its step scatters from glass to glass by 0.6 to 1.2 V, depending on the layer, so only the mean of many is a prediction. A state's shares are as the DFT code divides it among the atoms, and another division would give other shares.", "zero_of_the_shifts": "The blank only adds HfO₂ to HfO₂, which should shift nothing, yet its vacuum step lies 0.26 ± 0.05 V from that of the stack with no layer, for an unknown cause. So the zero of these shifts is unsure by about that much, and those from the blank were mostly more negative than the measured ones.", "threshold_shift_of_all_cells_V": {"mean": -0.404, "standard_error": 0.06, "cells": 124, "mean_from_the_stack_with_no_layer": -0.144}, "r2SCAN": {"vacuum_step_hafnia_less_silica_eV": -1.548, "slab_gap_eV": 1.737, "highest_filled_state_shares": {"O": 0.95, "Si": 0.02, "Hf": 0.02, "Zr": 0.01, "Ce": 0.01}, "lowest_empty_state_shares": {"O": 0.04, "Si": 0.0, "Hf": 0.0, "Zr": 0.0, "Ce": 0.96}, "threshold_shift_V": 0.087, "largest_force_left_eV_per_angstrom": 0.08, "dopants": {"Ce": {"effective_coordination_number": 4.86, "oxygen_bond_angstrom": 2.21, "share_of_its_oxygens_on_Si": 0.55, "share_of_its_oxygens_on_Hf": 0.4}, "Zr": {"effective_coordination_number": 5.66, "oxygen_bond_angstrom": 2.094, "share_of_its_oxygens_on_Si": 0.45, "share_of_its_oxygens_on_Hf": 0.5}}, "Si_O_Si_bridges": 39, "oxygens_on_one_Si": 18, "O_O_bonds": 0}, "structure_from_the_learned_potentials": {"cell_angstrom": [10.5, 10.5, 29.0], "elements": "O Si O O O O O O O O O O O Si Si Si O O Si Si O O O O Si Si O Si Si O Si O Si O O O O Si O Si Si O O O Si O O O O O Si O O O O O O O Si O Si O Si O O Si Si Si Si O O O Hf O O Hf Hf O O O O O O O O O O O O Hf O O O Hf O Hf O O O O O O Hf O Hf O O Hf Hf Hf O O Hf O O O Hf Hf O O O O Hf O Hf Hf O Hf O Hf O Hf O O Hf Hf O O O Hf O O O Hf O Zr O O Zr O O O Zr O O Ce O O O O O Ce O O Ce O Ce Zr", "tags": "011001110001000011001101111100011001001110000010100101100001111000110011111211222221112122211112112122211122112122221122112121221122211222111212111111111111111111111111", "positions_angstrom": [[9.02, 7.674, 6.1], [6.076, 5.067, 12.995], [2.352, 5.483, 10.954], [6.569, 7.898, 8.71], [5.704, 0.952, 7.752], [4.148, 2.782, 11.843], [6.431, 3.874, 11.936], [2.891, 1.587, 9.757], [7.184, 9.766, 6.162], [5.627, 4.313, 5.534], [6.888, 3.154, 7.419], [0.129, 5.29, 12.258], [9.786, 10.264, 6.06], [10.114, 6.482, 6.438], [3.222, 9.884, 6.38], [6.782, 3.162, 5.791], [2.9, 8.492, 15.195], [7.279, 4.041, 16.059], [4.653, 4.762, 6.8], [9.652, 3.538, 6.075], [5.796, 6.252, 10.452], [3.673, 7.661, 10.544], [3.261, 10.345, 7.932], [5.852, 2.603, 9.792], [5.007, 7.318, 11.402], [2.336, 6.895, 10.06], [1.551, 10.115, 10.328], [2.475, 6.987, 14.91], [9.175, 4.836, 8.697], [6.327, 1.685, 5.3], [5.993, 0.391, 6.228], [7.302, 10.036, 10.251], [4.028, 1.73, 15.591], [0.166, 2.249, 5.933], [3.303, 5.57, 6.376], [9.187, 3.105, 12.722], [5.41, 5.811, 7.766], [2.508, 6.942, 6.792], [3.562, 3.262, 16.121], [5.673, 2.55, 11.397], [7.779, 8.761, 9.384], [2.224, 7.022, 8.385], [3.272, 8.268, 6.3], [9.987, 6.098, 8.03], [8.67, 9.215, 6.591], [1.891, 0.118, 5.759], [1.12, 6.445, 15.697], [4.352, 3.371, 7.636], [2.183, 9.806, 12.756], [10.084, 5.055, 5.628], [0.534, 0.724, 6.463], [9.583, 4.292, 10.162], [1.067, 7.062, 6.081], [5.573, 1.652, 16.068], [5.025, 6.334, 12.696], [8.748, 9.251, 8.212], [8.274, 3.358, 5.219], [9.363, 3.619, 7.658], [5.638, 2.512, 8.225], [5.082, 6.21, 17.877], [6.674, 10.034, 11.759], [0.342, 9.384, 15.944], [10.116, 3.806, 11.61], [4.597, 10.316, 5.66], [0.81, 0.624, 8.092], [6.348, 6.304, 8.966], [1.778, 5.385, 12.521], [1.195, 9.161, 11.622], [2.168, 0.381, 8.982], [7.698, 5.417, 8.961], [8.516, 7.725, 10.388], [1.135, 7.7, 10.828], [1.687, 4.412, 15.674], [3.063, 0.821, 16.564], [8.811, 3.552, 18.14], [1.975, 0.972, 23.348], [2.131, 10.302, 19.638], [1.886, 4.042, 17.953], [3.724, 7.371, 23.78], [3.724, 10.178, 23.721], [7.223, 10.18, 23.728], [7.226, 2.121, 23.779], [3.725, 4.928, 23.726], [3.433, 1.26, 14.166], [6.59, 6.523, 15.896], [5.486, 8.801, 18.143], [8.965, 4.975, 21.772], [8.847, 8.628, 18.306], [8.974, 7.696, 21.965], [8.974, 0.974, 23.351], [5.473, 10.223, 21.767], [7.05, 0.895, 18.75], [8.945, 6.408, 17.128], [5.629, 10.222, 19.58], [9.213, 7.438, 14.395], [1.975, 6.223, 23.353], [2.135, 6.57, 18.112], [3.652, 3.745, 19.99], [8.964, 10.224, 21.767], [1.738, 1.642, 19.004], [7.222, 4.931, 23.734], [5.474, 4.975, 21.772], [5.476, 0.973, 23.352], [7.21, 9.128, 20.225], [5.498, 5.027, 19.605], [3.773, 9.044, 20.156], [3.724, 2.119, 23.778], [0.225, 3.559, 22.253], [0.143, 2.644, 18.208], [1.86, 5.259, 19.647], [1.972, 4.97, 21.77], [7.154, 3.887, 20.208], [3.726, 8.808, 22.25], [1.975, 2.444, 21.961], [5.475, 7.696, 21.967], [1.972, 10.219, 21.765], [3.756, 7.665, 18.577], [8.822, 5.007, 19.58], [0.222, 10.178, 23.718], [0.226, 7.371, 23.778], [9.736, 0.946, 18.409], [0.295, 9.358, 20.062], [0.225, 8.808, 22.249], [4.078, 0.977, 19.316], [7.225, 3.564, 22.256], [8.912, 10.122, 19.578], [7.226, 7.372, 23.781], [3.725, 3.56, 22.252], [0.215, 3.756, 20.058], [7.191, 2.292, 17.145], [0.226, 2.119, 23.778], [8.973, 6.225, 23.356], [5.477, 2.446, 21.967], [7.231, 6.25, 19.256], [7.118, 7.59, 17.559], [5.476, 6.224, 23.356], [8.975, 2.448, 21.964], [0.224, 4.929, 23.724], [0.689, 2.647, 16.22], [3.463, 2.591, 18.308], [3.747, 6.286, 20.044], [1.975, 7.693, 21.963], [2.22, 9.064, 18.117], [7.224, 8.813, 22.253], [2.158, 6.774, 13.3], [5.304, 4.897, 16.152], [5.392, 4.368, 14.254], [0.902, 2.868, 11.418], [9.774, 2.494, 14.584], [2.045, 4.206, 13.635], [6.113, 1.059, 11.951], [8.432, 1.525, 15.708], [1.957, 10.276, 14.994], [5.425, 3.585, 18.009], [0.025, 6.24, 19.493], [9.101, 7.259, 12.301], [5.585, 8.793, 11.723], [7.558, 9.043, 16.126], [3.447, 5.821, 15.526], [10.26, 9.108, 12.36], [0.374, 0.896, 14.134], [8.892, 9.711, 14.836], [7.554, 5.731, 13.3], [7.701, 9.59, 12.923], [2.496, 1.593, 11.893], [10.088, 4.48, 15.052], [0.295, 7.74, 17.658], [8.438, 5.676, 15.315]]}, "structure_after_r2SCAN": {"cell_angstrom": [10.5, 10.5, 29.0], "elements": "O Si O O O O O O O O O O O Si Si Si O O Si Si O O O O Si Si O Si Si O Si O Si O O O O Si O Si Si O O O Si O O O O O Si O O O O O O O Si O Si O Si O O Si Si Si Si O O O Hf O O Hf Hf O O O O O O O O O O O O Hf O O O Hf O Hf O O O O O O Hf O Hf O O Hf Hf Hf O O Hf O O O Hf Hf O O O O Hf O Hf Hf O Hf O Hf O Hf O O Hf Hf O O O Hf O O O Hf O Zr O O Zr O O O Zr O O Ce O O O O O Ce O O Ce O Ce Zr", "tags": "011001110001000011001101111100011001001110000010100101100001111000110011111211222221112122211112112122211122112122221122112121221122211222111212111111111111111111111111", "positions_angstrom": [[9.02, 7.674, 6.1], [6.158, 5.136, 12.91], [2.402, 5.484, 10.867], [6.569, 7.898, 8.71], [5.704, 0.952, 7.752], [4.165, 2.907, 11.79], [6.497, 3.939, 11.854], [2.913, 1.577, 9.752], [7.184, 9.766, 6.162], [5.627, 4.313, 5.534], [6.888, 3.154, 7.419], [0.197, 5.307, 12.198], [9.786, 10.264, 6.06], [10.114, 6.482, 6.438], [3.222, 9.884, 6.38], [6.782, 3.162, 5.791], [2.985, 8.533, 15.116], [7.335, 4.149, 15.881], [4.653, 4.762, 6.8], [9.652, 3.538, 6.075], [5.747, 6.272, 10.431], [3.659, 7.72, 10.558], [3.261, 10.345, 7.932], [5.876, 2.62, 9.777], [5.019, 7.384, 11.379], [2.355, 6.918, 10.034], [1.546, 10.106, 10.297], [2.525, 7.051, 14.786], [9.175, 4.836, 8.697], [6.327, 1.685, 5.3], [5.993, 0.391, 6.228], [7.266, 10.101, 10.176], [4.123, 1.805, 15.458], [0.166, 2.249, 5.933], [3.303, 5.57, 6.376], [9.211, 3.141, 12.654], [5.41, 5.811, 7.766], [2.508, 6.942, 6.792], [3.624, 3.331, 15.968], [5.685, 2.626, 11.37], [7.754, 8.792, 9.371], [2.224, 7.022, 8.385], [3.272, 8.268, 6.3], [9.987, 6.098, 8.03], [8.67, 9.215, 6.591], [1.891, 0.118, 5.759], [1.151, 6.533, 15.537], [4.352, 3.371, 7.636], [2.278, 9.794, 12.706], [10.084, 5.055, 5.628], [0.534, 0.724, 6.463], [9.589, 4.338, 10.155], [1.067, 7.062, 6.081], [5.652, 1.76, 15.979], [5.113, 6.432, 12.693], [8.748, 9.251, 8.212], [8.274, 3.358, 5.219], [9.363, 3.619, 7.658], [5.638, 2.512, 8.225], [5.127, 6.448, 17.662], [6.661, 10.11, 11.687], [0.401, 9.487, 15.741], [10.156, 3.829, 11.561], [4.597, 10.316, 5.66], [0.81, 0.624, 8.092], [6.348, 6.304, 8.966], [1.85, 5.387, 12.43], [1.251, 9.177, 11.602], [2.168, 0.381, 8.982], [7.698, 5.417, 8.961], [8.468, 7.779, 10.418], [1.139, 7.701, 10.823], [1.753, 4.495, 15.559], [3.136, 0.882, 16.393], [8.865, 3.726, 17.929], [2.015, 1.255, 23.108], [2.167, 10.527, 19.41], [1.938, 4.258, 17.738], [3.764, 7.653, 23.54], [3.764, 10.46, 23.481], [7.263, 10.462, 23.488], [7.266, 2.404, 23.539], [3.765, 5.211, 23.486], [3.583, 1.298, 14.024], [6.678, 6.631, 15.733], [5.516, 9.03, 17.914], [9.005, 5.258, 21.532], [8.88, 8.843, 18.029], [9.013, 7.979, 21.725], [9.014, 1.257, 23.111], [5.513, 10.506, 21.527], [7.138, 1.085, 18.582], [8.965, 6.438, 17.128], [5.67, 10.441, 19.358], [9.228, 7.523, 14.351], [2.015, 6.505, 23.113], [2.189, 6.779, 17.882], [3.689, 4.012, 19.781], [9.004, 10.506, 21.526], [1.805, 1.881, 18.837], [7.262, 5.213, 23.494], [5.514, 5.257, 21.531], [5.516, 1.256, 23.112], [7.246, 9.336, 19.984], [5.552, 5.29, 19.4], [3.809, 9.292, 19.912], [3.764, 2.401, 23.538], [0.265, 3.842, 22.013], [0.197, 2.841, 18.048], [1.915, 5.503, 19.427], [2.012, 5.253, 21.53], [7.213, 4.162, 19.956], [3.766, 9.091, 22.01], [2.015, 2.727, 21.721], [5.515, 7.978, 21.727], [2.012, 10.502, 21.525], [3.788, 7.902, 18.338], [8.859, 5.299, 19.265], [0.262, 10.461, 23.478], [0.265, 7.653, 23.538], [9.786, 1.147, 18.187], [0.331, 9.583, 19.827], [0.265, 9.09, 22.008], [4.139, 1.207, 19.1], [7.265, 3.847, 22.015], [8.943, 10.318, 19.34], [7.266, 7.655, 23.541], [3.765, 3.842, 22.012], [0.259, 4.023, 19.822], [7.31, 2.426, 16.968], [0.266, 2.402, 23.537], [9.013, 6.508, 23.116], [5.517, 2.729, 21.726], [7.228, 6.536, 19.108], [7.108, 7.787, 17.357], [5.516, 6.506, 23.116], [9.015, 2.73, 21.724], [0.263, 5.212, 23.484], [0.79, 2.717, 16.088], [3.539, 2.824, 18.142], [3.783, 6.56, 19.826], [2.014, 7.976, 21.723], [2.224, 9.277, 17.896], [7.264, 9.096, 22.012], [2.226, 6.796, 13.181], [5.363, 5.039, 16.005], [5.448, 4.413, 14.142], [0.922, 2.893, 11.33], [9.898, 2.552, 14.472], [2.116, 4.204, 13.52], [6.084, 1.122, 11.926], [8.514, 1.594, 15.546], [2.068, 10.341, 14.883], [5.472, 3.82, 17.828], [0.099, 6.508, 19.303], [9.231, 7.265, 12.244], [5.585, 8.865, 11.683], [7.503, 9.185, 15.901], [3.486, 5.879, 15.394], [10.322, 9.155, 12.361], [0.578, 1.045, 13.949], [8.921, 9.806, 14.671], [7.652, 5.77, 13.213], [7.745, 9.699, 12.804], [2.539, 1.659, 11.885], [10.164, 4.548, 14.942], [0.344, 7.921, 17.467], [8.526, 5.741, 15.252]]}, "run_times": ["melt and quench of 2 cells with the learned potential PET-MAD, 64 runs (168 atoms): 3,961 to 6,236 s each on 4 vCPUs (AMD EPYC, Intel Xeon).", "r²SCAN relaxation, 126 runs (168 atoms): 419 to 7,261 s each on 16 vCPUs (AMD EPYC, Intel Xeon).", "HSE06 single point, 4 runs (168 atoms): 572 to 2,660 s each on 16 vCPUs (AMD EPYC, Intel Xeon).", "r²SCAN relaxation, with no result as it passed its time limit: 21,604 s on 16 vCPUs (AMD EPYC)."]}